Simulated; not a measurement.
{"material": "Ni(001) on GeO₂(0001) (quartz structure)", "family": "metal films on oxides and halides", "design": {"metal": "Ni(001)", "substrate": "GeO2(0001)"}, "interface": "Ni(001) on GeO₂(0001) (quartz structure)", "metal_structure": "fcc", "model": "A clean film on a clean face, at 0 K. It is strained to a common cell with at least six of its atoms to a layer, and never to a smaller one or a multiple of that, even where the two lattices match, so it usually meets the face at many different sites. The work of adhesion is the work to part them, or twice the metal's surface energy if that is less. The contact angle follows from it by the Young–Dupré equation.", "method": "r²SCAN+rVV10 with PAW at 450 eV, in the DFT code. The learned potential PET-MAD searched for the face's reconstruction and the film's placing, and DFT relaxed the lowest that it found, with the ceramic's lower half held and the film's outer layers rigid. There is no dipole correction. Each material's crystal and surface energy, and an insulator's band edges, were calculated once beforehand, and aren't among this design's timed runs.", "check_against_measurements": {"summary": "The work of adhesion was compared with published wetting, mostly read at second hand (Harding 1970, Ogino 1973, Li 1992, Gladkikh 2015, and others). Nearly all is of liquid drops, whose works were divided by 0.78, the median ratio of the liquids' measured tensions to the calculated surface energies. On 46 pairs, changes were 0.73 J/m² off, against 0.84 for predicting none, but changes of substrate alone were no better than predicting none, and Fe, Co and Ni on silica came out about 1 J/m² too low. So the least change is supported only for a change of metal. A single contact angle, fitted to all pairs, does better, at 0.60. Pairs that reacted in the laboratory were left out, though some are allowed here, such as Ti on MgO. The angle was not scored, and the height and the barrier are unchecked. Three pairs that were found later, on Y₂O₃ and BaTiO₃, were missed by 0.4 to 0.6 J/m², and leave those figures nearly as they are. Only 16 of the listed crystals were compared, so the rest are unchecked, as are films of Sb, Bi and compounds.", "properties": {"work of adhesion": {"bar": "missed, with an error in a change of 0.73 J/m² where at most 0.45 was allowed, and 73% of signs right where 80% were needed", "least_change_taken_as_resolved": "0.8 J/m²"}}, "failed": {"a work of adhesion's change between two substrates": "an error in a change of 0.68 J/m², against a bar of 0.45 and 0.60 for predicting no change"}}, "warnings": ["The pair was screened for reactions by a potential with no spin, which can miss this metal's."], "caution": "Some of these results are doubtful; see the notes after them.", "work_of_adhesion_J_per_m2": 1.3, "work_to_part_J_per_m2": 1.3, "work_to_part_before_sides_relax_J_per_m2": 3.08, "work_to_part_by_PET_MAD_J_per_m2": 0.31, "given_back_as_sides_relax_J_per_m2": {"film": 0.18, "ceramic": 1.6}, "contact_angle_degrees": 124, "metal_surface_energy_J_per_m2": 2.91, "ceramic_surface_energy_mean_of_both_faces_J_per_m2": 1.03, "first_layer_above_highest_ceramic_atom_angstrom": 1.6, "first_layer_to_nearest_ceramic_atom": {"Ni–O": {"least_angstrom": 1.93, "mean_angstrom": 2.29, "film_atoms": 10, "film_atoms_near_the_least": 7, "near_means_within_angstrom": 0.35}, "Ni–Ge": {"least_angstrom": 2.26, "mean_angstrom": 2.67, "film_atoms": 10, "film_atoms_near_the_least": 4, "near_means_within_angstrom": 0.35}}, "in_the_top_angstrom_of_a_cell_of_the_bare_face": "3 O and 2 Ge", "area_angstrom2": 63.0, "film_principal_strains": [0.0438, 0.0044], "angle_as_laid_between_film_shortest_in_plane_bond_and_face_shortest_repeat_degrees": 0.0, "k_mesh": [5, 2, 1], "electron_barrier_with_HSE06_edges_eV": 1.7, "ceramic_HSE06_gap_on_its_mesh_eV": 5.49, "barrier_range_over_the_middle_atoms_eV": 0.48, "barrier_definition": "The bulk's HSE06 conduction edge, lined up on the electrostatic potential at the slab's middle atoms, less the slab's r²SCAN+rVV10 Fermi level. The range is the span of those atoms' line-ups. That span is between single sites of a thin, relaxed slab, and isn't the mean's error. In 173 test designs the innermost atoms alone moved the mean by at most about 0.25 eV.", "bulk_HSE06_and_r2SCAN_edges_seconds_on_16_CPUs": 22, "structure_relaxed_by_PET_MAD": {"cell_angstrom": [[-2.462, 4.264, 0.0], [-9.848, -8.528, 0.0], [0.0, 0.0, 32.732]], "elements": ["O", "O", "O", "Ge", "Ge", "Ge", "O", "O", "O", "O", "O", "O", "Ge", "Ge", "Ge", "O", "O", "O", "O", "O", "O", "Ge", "Ge", "Ge", "O", "O", "O", "O", "O", "O", "Ge", "Ge", "Ge", "O", "O", "O", "O", "O", "O", "Ge", "Ge", "Ge", "O", "O", "O", "O", "O", "O", "Ge", "Ge", "Ge", "O", "O", "O", "O", "O", "O", "Ge", "Ge", "Ge", "O", "O", "O", "O", "O", "O", "Ge", "Ge", "Ge", "O", "O", "O", "O", "O", "O", "Ge", "Ge", "Ge", "O", "O", "O", "Ni", "Ni", "Ni", "Ni", "Ni", "Ni", "Ni", "Ni", "Ni", "Ni", "Ni", "Ni", "Ni", "Ni", "Ni", "Ni", "Ni", "Ni", "Ni", "Ni", "Ni", "Ni", "Ni", "Ni", "Ni", "Ni", "Ni", "Ni", "Ni", "Ni", "Ni", "Ni", "Ni", "Ni", "Ni", "Ni", "Ni", "Ni", "Ni", "Ni"], "positions_angstrom": [[-9.351, -6.284, 5.597], [-4.427, 2.244, 5.597], [-6.889, -2.02, 5.597], [-8.571, -4.836, 6.151], [-1.185, -0.572, 6.151], [-6.109, -0.572, 6.151], [-11.84, -4.829, 5.665], [-4.454, -0.565, 5.665], [-6.916, -4.829, 5.665], [-9.421, -3.475, 5.5], [-2.035, 0.789, 5.5], [-4.497, -3.475, 5.5], [-11.003, -3.412, 6.218], [-3.617, 0.853, 6.218], [-6.079, -3.412, 6.218], [-8.588, -4.806, 7.902], [-1.203, -0.542, 7.902], [-6.127, -0.542, 7.902], [-10.943, -3.327, 7.98], [-3.558, 0.937, 7.98], [-6.02, -3.327, 7.98], [-9.952, -4.426, 8.916], [-2.567, -0.162, 8.916], [-7.49, -0.162, 8.916], [-10.998, -5.758, 9.336], [-3.612, -1.494, 9.336], [-8.536, -1.494, 9.336], [-9.259, -3.919, 10.434], [-1.874, 0.345, 10.434], [-6.797, 0.345, 10.434], [-8.492, -2.407, 10.822], [-1.106, 1.858, 10.822], [-3.568, -2.407, 10.822], [-9.293, -6.887, 11.302], [-4.37, 1.641, 11.302], [-6.831, -2.623, 11.302], [-9.293, -1.672, 12.193], [-1.908, 2.592, 12.193], [-4.37, -1.672, 12.193], [-8.486, -6.17, 12.684], [-3.562, 2.358, 12.684], [-6.024, -1.906, 12.684], [-9.013, -4.606, 13.276], [-1.636, -0.34, 13.264], [-6.591, -0.354, 13.253], [-8.672, -7.209, 14.105], [-3.768, 1.318, 14.097], [-6.22, -2.951, 14.105], [-10.11, -4.263, 14.574], [-2.742, -0.002, 14.555], [-5.211, -4.287, 14.563], [-11.054, -5.681, 14.988], [-3.7, -1.409, 14.968], [-8.61, -1.426, 15.044], [-9.368, -3.856, 16.133], [-2.003, 0.418, 16.106], [-6.87, 0.38, 16.084], [-8.718, -2.296, 16.529], [-1.332, 1.979, 16.468], [-3.767, -2.311, 16.43], [-9.73, -6.91, 17.432], [-4.762, 1.693, 17.384], [-7.289, -2.628, 17.541], [-7.228, -5.577, 17.634], [-2.252, 2.991, 17.582], [-4.762, -1.395, 17.558], [-9.789, -7.106, 19.152], [-4.83, 1.477, 19.105], [-7.295, -2.8, 19.267], [-10.566, -5.748, 19.97], [-3.2, -1.484, 19.982], [-8.193, -1.528, 20.1], [-0.735, 0.008, 19.844], [-5.69, 0.06, 19.665], [-8.058, -4.234, 19.946], [-2.344, 2.846, 19.312], [-4.81, -1.382, 19.283], [-7.317, -5.7, 19.359], [-3.207, 1.388, 19.717], [-5.68, -2.761, 19.946], [-8.185, -7.142, 19.84], [-5.672, 2.808, 22.132], [-7.93, 1.52, 22.159], [-10.168, 0.211, 22.181], [-12.39, -1.059, 22.185], [-14.585, -2.326, 22.294], [-6.914, 4.929, 22.289], [-9.108, 3.687, 22.269], [-8.845, -1.867, 22.207], [-11.067, -3.148, 22.194], [-13.299, -4.427, 22.177], [-3.981, 2.392, 23.844], [-6.195, 1.117, 23.837], [-8.41, -0.172, 23.837], [-10.616, -1.464, 23.828], [-12.819, -2.742, 23.838], [-5.192, 4.484, 23.844], [-7.406, 3.211, 23.837], [-9.625, 1.94, 23.838], [-11.845, 0.665, 23.829], [-14.062, -0.594, 23.839], [-5.691, 2.802, 25.499], [-7.907, 1.522, 25.499], [-10.123, 0.243, 25.499], [-12.338, -1.036, 25.499], [-14.554, -2.315, 25.499], [-6.922, 4.934, 25.499], [-9.138, 3.654, 25.499], [-8.892, -1.889, 25.499], [-11.108, -3.168, 25.499], [-13.323, -4.447, 25.499], [-3.968, 2.375, 27.232], [-6.184, 1.096, 27.232], [-8.399, -0.183, 27.232], [-10.615, -1.462, 27.232], [-12.831, -2.742, 27.232], [-5.199, 4.507, 27.232], [-7.415, 3.228, 27.232], [-9.63, 1.949, 27.232], [-11.846, 0.67, 27.232], [-14.062, -0.61, 27.232]]}, "structure_relaxed_by_DFT": {"cell_angstrom": [[-2.462, 4.264, 0.0], [-9.848, -8.528, 0.0], [0.0, 0.0, 32.732]], "elements": ["O", "O", "O", "Ge", "Ge", "Ge", "O", "O", "O", "O", "O", "O", "Ge", "Ge", "Ge", "O", "O", "O", "O", "O", "O", "Ge", "Ge", "Ge", "O", "O", "O", "O", "O", "O", "Ge", "Ge", "Ge", "O", "O", "O", "O", "O", "O", "Ge", "Ge", "Ge", "O", "O", "O", "O", "O", "O", "Ge", "Ge", "Ge", "O", "O", "O", "O", "O", "O", "Ge", "Ge", "Ge", "O", "O", "O", "O", "O", "O", "Ge", "Ge", "Ge", "O", "O", "O", "O", "O", "O", "Ge", "Ge", "Ge", "O", "O", "O", "Ni", "Ni", "Ni", "Ni", "Ni", "Ni", "Ni", "Ni", "Ni", "Ni", "Ni", "Ni", "Ni", "Ni", "Ni", "Ni", "Ni", "Ni", "Ni", "Ni", "Ni", "Ni", "Ni", "Ni", "Ni", "Ni", "Ni", "Ni", "Ni", "Ni", "Ni", "Ni", "Ni", "Ni", "Ni", "Ni", "Ni", "Ni", "Ni", "Ni"], "positions_angstrom": [[-9.351, -6.284, 5.597], [-4.427, 2.244, 5.597], [-6.889, -2.02, 5.597], [-8.571, -4.836, 6.151], [-1.185, -0.572, 6.151], [-6.109, -0.572, 6.151], [-11.84, -4.829, 5.665], [-4.454, -0.565, 5.665], [-6.916, -4.829, 5.665], [-9.421, -3.475, 5.5], [-2.035, 0.789, 5.5], [-4.497, -3.475, 5.5], [-11.003, -3.412, 6.218], [-3.617, 0.853, 6.218], [-6.079, -3.412, 6.218], [-8.588, -4.806, 7.902], [-1.203, -0.542, 7.902], [-6.127, -0.542, 7.902], [-10.943, -3.327, 7.98], [-3.558, 0.937, 7.98], [-6.02, -3.327, 7.98], [-9.952, -4.426, 8.916], [-2.567, -0.162, 8.916], [-7.49, -0.162, 8.916], [-10.998, -5.758, 9.336], [-3.612, -1.494, 9.336], [-8.536, -1.494, 9.336], [-9.259, -3.919, 10.434], [-1.874, 0.345, 10.434], [-6.797, 0.345, 10.434], [-8.492, -2.407, 10.822], [-1.106, 1.858, 10.822], [-3.568, -2.407, 10.822], [-9.293, -6.887, 11.302], [-4.37, 1.641, 11.302], [-6.831, -2.623, 11.302], [-9.293, -1.672, 12.193], [-1.908, 2.592, 12.193], [-4.37, -1.672, 12.193], [-8.486, -6.17, 12.684], [-3.562, 2.358, 12.684], [-6.024, -1.906, 12.684], [-9.049, -4.613, 13.224], [-1.653, -0.344, 13.226], [-6.582, -0.342, 13.205], [-8.694, -7.248, 14.053], [-3.761, 1.285, 14.05], [-6.235, -2.99, 14.045], [-10.139, -4.297, 14.561], [-2.714, 0.004, 14.584], [-5.159, -4.252, 14.572], [-11.011, -5.737, 14.999], [-3.621, -1.419, 15.016], [-8.512, -1.444, 14.983], [-9.313, -3.896, 16.043], [-1.876, 0.41, 16.056], [-6.771, 0.418, 16.02], [-8.371, -2.468, 16.374], [-1.031, 1.88, 16.489], [-3.544, -2.337, 16.507], [-9.36, -7.33, 17.072], [-4.481, 1.298, 17.073], [-6.879, -3.232, 16.87], [-6.561, -5.846, 17.77], [-1.607, 2.87, 17.817], [-4.303, -1.377, 17.779], [-9.143, -8.216, 18.593], [-4.188, 0.286, 18.523], [-6.532, -3.953, 18.447], [-9.802, -6.761, 19.653], [-2.444, -2.626, 19.642], [-7.169, -2.52, 19.445], [-0.033, -0.788, 19.887], [-4.589, -0.818, 20.118], [-7.197, -4.986, 19.852], [-1.772, 1.815, 19.764], [-4.229, -2.614, 19.897], [-6.484, -6.617, 19.594], [-2.456, 0.509, 18.805], [-4.802, -3.806, 18.696], [-7.492, -8.066, 19.309], [-4.843, 1.911, 21.658], [-7.155, 0.704, 21.9], [-9.297, -0.549, 21.754], [-11.664, -1.982, 21.513], [-13.838, -3.139, 21.936], [-6.044, 4.098, 21.701], [-8.393, 2.86, 21.625], [-8.121, -2.696, 21.807], [-10.17, -3.952, 21.526], [-12.572, -5.25, 21.792], [-3.232, 1.532, 23.436], [-5.381, 0.254, 23.402], [-7.604, -1.009, 23.431], [-9.854, -2.315, 23.353], [-11.994, -3.545, 23.384], [-4.439, 3.63, 23.435], [-6.61, 2.419, 23.393], [-8.861, 1.147, 23.427], [-11.092, -0.207, 23.361], [-13.233, -1.378, 23.379], [-4.906, 1.974, 25.098], [-7.122, 0.695, 25.098], [-9.337, -0.584, 25.098], [-11.553, -1.863, 25.098], [-13.769, -3.142, 25.098], [-6.137, 4.106, 25.098], [-8.353, 2.827, 25.098], [-8.107, -2.716, 25.098], [-10.322, -3.995, 25.098], [-12.538, -5.274, 25.098], [-3.183, 1.548, 26.832], [-5.398, 0.269, 26.832], [-7.614, -1.01, 26.832], [-9.83, -2.29, 26.832], [-12.045, -3.569, 26.832], [-4.414, 3.68, 26.832], [-6.629, 2.401, 26.832], [-8.845, 1.122, 26.832], [-11.061, -0.158, 26.832], [-13.276, -1.437, 26.832]]}, "notes_on_the_results": {"warnings": ["The ceramic's top, from which the height is taken, is at its highest O, and 0.23 Å above the bare face's. Of the atoms in its outer 1 Å, 3 of 9 O have risen by 0.13 to 0.40 Å, 3 of 6 Ge have risen by 0.36 to 0.67 Å, 6 of 9 O have sunk by 0.24 to 1.09 Å and 3 of 6 Ge have sunk by 0.58 to 0.72 Å."]}, "run_times": ["search of a film's placings with PET-MAD (121 atoms): 125 s on 16 vCPUs (AMD EPYC).", "r²SCAN+rVV10 relaxation of a slab, 2 runs (121 atoms): 1,464 to 4,303 s each on 60 vCPUs (AMD EPYC).", "r²SCAN+rVV10 relaxation of a slab, 5 runs (40 to 81 atoms): 49 to 1,582 s each on 16 vCPUs (AMD EPYC).", "r²SCAN+rVV10 levels of a slab (121 atoms): 198 s on 60 vCPUs (AMD EPYC)."]}